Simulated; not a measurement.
{"formula": "TlAgVI6", "space_group": "C2", "property": "electric field gradients and quadrupole couplings", "method": {"name": "r²SCAN+U+rVV10 (U = 1 eV on V)", "program": "dft", "known_error": "In our tests on 74 crystals, none a known magnet or with a U, 83 quadrupole couplings lay typically 10% from the measured ones, but small ones can be far off, and in four salts with nearly degenerate d orbitals Fe's Mössbauer splittings were mostly 1.6 to 3 times too large."}, "notes": ["The gradients are for atoms at rest. Vzz is the tensor's principal value of largest size. A coupling is the size of eQVzz/h, for the isotope's tabulated quadrupole moment Q (Stone, IAEA, INDC(NDS)-0833, 2021). A site's number counts its element's sites in the structure's order.", "Spin–orbit coupling is left out, which can move the gradients at and beside Tl and I. In our tests it moved some heavy elements' by next to nothing, and Bi's in Bi₂Se₃ by over half.", "We haven't compared a gradient at Tl with measurement, so the known error doesn't cover it.", "The gradients are those of the magnetic state, whose order, uneven filling of the orbitals or slight distortion can give a site a gradient or an asymmetry that the structure's symmetry forbids. Where it makes a site's atoms differ, the largest is given. An NQR line leaves out the hyperfine field of that order, which would split it.", "The remaining notes are on the crystal's structure and ground state.", "In our tests on five chlorides and bromides, the gap in r²SCAN with a U was up to 1.5 eV too narrow.", "With spin–orbit coupling a gap in r²SCAN+U+rVV10 is usually too narrow, so it needn't be nearer the real one than the gap without.", "r²SCAN+U+rVV10 can choose the wrong magnetic order, or give one to a crystal that really has none.", "With a U, an order of the d orbitals can distort a crystal far more than it really does."], "caution": "The crystal's structure or ground state is in some doubt; see the notes after the results.", "values": {"sites": {"Tl": {"Vzz_1e21_V_per_m2": 3.96, "asymmetry": 0.76}, "Ag": {"Vzz_1e21_V_per_m2": -1.48, "asymmetry": 0.09}, "V": {"Vzz_1e21_V_per_m2": -7.32, "asymmetry": 0.15, "isotope": "51V", "quadrupole_coupling_size_MHz": 9.2, "highest_NQR_line_MHz": 1.97}, "I1": {"Vzz_1e21_V_per_m2": -42.5, "asymmetry": 0.31, "Vzz_axis": "at 87° to its shortest bond (to Ag)", "isotope": "127I", "quadrupole_coupling_size_MHz": 707, "highest_NQR_line_MHz": 208}, "I2": {"Vzz_1e21_V_per_m2": 26.3, "asymmetry": 0.35, "Vzz_axis": "at 12° to its shortest bond (to V)", "isotope": "127I", "quadrupole_coupling_size_MHz": 437, "highest_NQR_line_MHz": 128}, "I3": {"Vzz_1e21_V_per_m2": -40.1, "asymmetry": 0.34, "Vzz_axis": "at 87° to its shortest bond (to V)", "isotope": "127I", "quadrupole_coupling_size_MHz": 667, "highest_NQR_line_MHz": 196}}}, "structure": {"cell": {"a": 7.672, "b": 12.382, "c": 7.171, "beta": 94.65}, "sites": [["Tl", "2a", 0, 0, 0], ["Ag", "2b", 0, 0.679, 0.5], ["V", "2b", 0, 0.331, 0.5], ["I", "4c", 0.1315, 0.5053, 0.7257], ["I", "4c", 0.1715, 0.1954, 0.7446], ["I", "4c", 0.2051, 0.8317, 0.7106]], "relaxed_in": "r²SCAN+U+rVV10 (U = 1 eV on V)", "starting_structure": "a calculated one from the Alexandria database"}, "ground_state": {"method": "r²SCAN+U+rVV10", "program": "dft", "energy_above_hull_meV_per_atom": 73, "magnetic_order": "antiferromagnetic"}, "notes_on_the_results": {"notes": ["By Löwdin's projections, I1's p orbital along the axis of Vzz holds 1.93 electrons, and the two across it 1.66 each on average; I2's p orbital along the axis of Vzz holds 1.63 electrons, and the two across it 1.84 each on average; I3's p orbital along the axis of Vzz holds 1.94 electrons, and the two across it 1.69 each on average. These counts move charge from anions to cations, so they compare only between sites with like neighbours, and to about 0.03 electron. In our tests such counts followed large changes of a gradient, but not always those of about 10%.", "The remaining notes are on the crystal's structure and ground state.", "The crystal's relaxation began in space group P312 with 9 atoms in the primitive cell, and didn't keep that symmetry.", "The electrons with a U may settle in several states, and this is the lowest that a search found in this cell."]}, "run_times": {"this_property": ["r²SCAN+U+rVV10 single point with electric field gradients (18 atoms, 144 k-points, spin-polarised): 3.4 min on 16 vCPUs (Intel Xeon).", "r²SCAN+U+rVV10 single point (18 atoms, 144 k-points, spin-polarised): 7.3 min on 16 vCPUs (Intel Xeon).", "Together these used 2.8 vCPU-hours."]}}